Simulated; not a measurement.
{"formula": "Sr2PtAl7", "space_group": "P-4m2", "property": "relaxed structure and formation energy", "method": {"name": "r²SCAN", "program": "dft", "known_error": "On alloys and other crystals with few anions or none in our tests, it missed measured formation enthalpies by 0.05 eV per atom and volumes by 1.5% on average. Its competing phases and elements may have used any of our builds. Put on one zero, their energies agreed within 0.13 meV per atom in nine of ten, but about one magnetic run in fifty ended in another state."}, "notes": ["A learned potential took the relaxation's first steps, and DFT finished it. No distortion of lower symmetry was looked for, except any that an order of spins or orbitals brings, so the crystal may be unstable against one.", "The values with spin–orbit coupling rest on a further run, with no atom moved. All the others leave it out.", "The hull is built from a list of measured and predicted phases of these elements, in the same method. Most of those were relaxed by a learned potential and then loosely by DFT, which in a few left the potential's cell as it was.", "In our tests the cohesive energies of 22 transition metals missed by 0.4 eV per atom on average, and a compound carries its elements' errors in proportion.", "The states at the Fermi level are averaged over about 0.1 eV.", "A label such as Al1 counts that element's sites, in the structure's order.", "The formation energy is relative to fcc Sr (ferromagnetic in r²SCAN, unlike the real metal; the moments lower that metal by about 8 meV per Sr atom), fcc Pt and fcc Al.", "Our list of phases has no other structure of this formula, so none was compared."], "values": {"formation_energy_eV_per_atom": -0.445, "energy_above_hull_meV_per_atom": 87, "cohesive_energy_eV_per_atom": 3.89, "band_gap_eV": 0.0, "states_at_fermi_level_per_eV_per_atom": 0.34, "unenhanced_sommerfeld_coefficient_mJ_per_K2_per_mol_of_atoms": 0.8, "density_g_per_cm3": 4.38, "volume_Å3_per_atom": 21.2, "magnetic_order": "none", "formation_energy_with_spin_orbit_eV_per_atom": -0.44, "band_gap_with_spin_orbit_eV": 0.0, "states_at_fermi_level_with_spin_orbit_per_eV_per_atom": 0.34, "dimensions_of_bonding": 3, "is_polar": false, "nearest_neighbours_Å": {"Al–Al": 2.58, "Pt–Al": 2.58, "Sr–Al": 3.33}, "neighbours": {"Sr": "14 Al at 3.33 to 3.62 Å and 2 Pt at 3.52 Å", "Pt": "8 Al (4 at 2.58 and 4 at 3.05 Å) and 4 Sr at 3.52 Å [distorted cuboctahedron]", "Al1": "4 Al at 2.58 Å, 4 Pt at 3.05 Å and 4 Sr at 3.52 Å [distorted cuboctahedron]", "Al2 and Al3": "8 Al (4 at 2.68 and 4 at 3.05 Å) and 4 Sr at 3.62 Å [distorted cuboctahedron]", "Al4": "5 Al at 2.68 Å and 4 Sr at 3.33 Å", "Al5": "2 Pt at 2.58 Å, 3 Al (2 at 2.58 and 1 at 2.68 Å) and 4 Sr at 3.34 Å"}, "lowest_mixture_of_other_formulas": [{"formula": "Sr2Pt3Al8", "space_group": "P4_2/nmc", "share_of_atoms": 0.433, "formation_energy_eV_per_atom": -0.875, "structure_is_from": "OQMD"}, {"formula": "SrAl4", "space_group": "I4/mmm", "share_of_atoms": 0.417, "formation_energy_eV_per_atom": -0.26, "structure_is_from": "the Materials Project"}, {"formula": "SrAl2", "space_group": "Imma", "share_of_atoms": 0.15, "formation_energy_eV_per_atom": -0.3, "structure_is_from": "the Materials Project"}], "energy_above_that_mixture_meV_per_atom": 87}, "structure": {"cell": {"a": 4.317, "c": 11.376}, "sites": [["Sr", "2g", 0, 0.5, 0.2441], ["Pt", "1a", 0, 0, 0], ["Al", "1b", 0.5, 0.5, 0], ["Al", "1c", 0.5, 0.5, 0.5], ["Al", "1d", 0, 0, 0.5], ["Al", "2g", 0, 0.5, 0.64], ["Al", "2g", 0, 0.5, 0.8755]], "relaxed_in": "r²SCAN", "before_relaxation": {"source": "a calculated one from the Alexandria database", "space_group": "P-4m2", "cell": {"a": 4.309, "c": 11.492}, "sites": [["Sr", "2g", 0, 0.5, 0.2459], ["Pt", "1a", 0, 0, 0], ["Al", "1b", 0.5, 0.5, 0], ["Al", "1c", 0.5, 0.5, 0.5], ["Al", "1d", 0, 0, 0.5], ["Al", "2g", 0, 0.5, 0.6398], ["Al", "2g", 0, 0.5, 0.8726]]}}, "notes_on_the_results": {"notes": ["No moments survive from a start with parallel spins."]}, "run_times": {"relaxation_and_ground_state": ["The learned potential PET-MAD, first guess at the structure, which DFT may not use (10 atoms): 16 s on 4 vCPUs (Intel Xeon).", "r²SCAN single point, 4 runs (10 atoms): from 13 s (50 k-points, spin-polarised) to 33 s (144 k-points, spin-polarised, light settings) on 4 vCPUs, summing to 91 s.", "r²SCAN relaxation, 2 runs (10 atoms): 9 s (196 k-points, 6 steps) and 10 s (384 k-points, 5 steps) on 16 vCPUs.", "r²SCAN single point with band energies (10 atoms, 200 k-points, bands at 121 k-points): 9 s on 16 vCPUs (AMD EPYC).", "r²SCAN single point with density of states (10 atoms, 147 k-points, 1,176-point k-mesh for the density of states): 7 s on 16 vCPUs (Intel Xeon).", "r²SCAN+SOC single point with density of states (10 atoms, 147 k-points, 1,176-point k-mesh for the density of states): 17 s on 16 vCPUs (Intel Xeon).", "Together these used 21 vCPU-minutes."]}}